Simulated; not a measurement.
{"formula": "C4H4N2NiO10V4", "space_group": "Cmcm", "property": "electric field gradients and quadrupole couplings", "method": {"name": "r²SCAN+rVV10", "program": "our DFT code", "known_error": "In our tests on 74 crystals, none a known magnet or with a U, 83 quadrupole couplings lay typically 10% from the measured ones, but small ones can be far off, and in four salts with nearly degenerate d orbitals Fe's Mössbauer splittings were mostly 1.6 to 3 times too large."}, "notes": ["The gradients are for atoms at rest. Vzz is the tensor's principal value of largest size. A coupling is the size of eQVzz/h, for the isotope's tabulated quadrupole moment Q (Stone, IAEA, INDC(NDS)-0833, 2021). A site's number counts its element's sites in the structure's order.", "The gradient at Ni is less sure than the known error says. In our repeats of gradients over 0.3 × 10²¹ V/m² that passed our other checks, our DFT code's and VASP's sizes differed by over a quarter at 17 of 48 sites of Ni and 12 of 44 of Ir, against 4% of all others.", "The gradients are those of the magnetic state, whose order, uneven filling of the orbitals or slight distortion can give a site a gradient or an asymmetry that the structure's symmetry forbids. Where it makes a site's atoms differ, the largest is given. An NQR line leaves out the hyperfine field of that order, which would split it.", "Our tests had no ²H, and no ¹⁴N in a molecule. Where water or a CH₃, NH₃ or NH₄ group turns, a measured coupling is an average, and can be far smaller.", "The remaining notes are on the crystal's structure and ground state.", "Without a U, the gap in r²SCAN+rVV10 of a compound with moments on an open d shell can be several times too narrow.", "r²SCAN+rVV10 can choose the wrong magnetic order, or give one to a crystal that really has none."], "caution": "Some of these results are doubtful; see the notes after them.", "values": {"sites": {"Ni": {"Vzz_1e21_V_per_m2": -5.73, "asymmetry": 0.06, "isotope": "61Ni", "quadrupole_coupling_size_MHz": 22.4, "highest_NQR_line_MHz": 11.2}, "V": {"Vzz_1e21_V_per_m2": 6.17, "asymmetry": 0.33, "Vzz_axis": "towards a neighbouring O", "isotope": "51V", "quadrupole_coupling_size_MHz": 7.75, "highest_NQR_line_MHz": 1.64}, "C1": {"Vzz_1e21_V_per_m2": 3.3, "asymmetry": 0.82}, "C2": {"Vzz_1e21_V_per_m2": 2.88, "asymmetry": 0.83}, "O1": {"Vzz_1e21_V_per_m2": -3.45, "asymmetry": 0.23, "isotope": "17O", "quadrupole_coupling_size_MHz": 2.14, "highest_NQR_line_MHz": 0.634}, "O2": {"Vzz_1e21_V_per_m2": 2.51, "asymmetry": 0.14, "isotope": "17O", "quadrupole_coupling_size_MHz": 1.56, "highest_NQR_line_MHz": 0.465}, "O3": {"Vzz_1e21_V_per_m2": 3.83, "asymmetry": 0.48, "isotope": "17O", "quadrupole_coupling_size_MHz": 2.37, "highest_NQR_line_MHz": 0.683}, "N1": {"Vzz_1e21_V_per_m2": -7.53, "asymmetry": 0.49, "isotope": "14N", "quadrupole_coupling_size_MHz": 3.72, "highest_NQR_line_MHz": 3.25}, "N2": {"Vzz_1e21_V_per_m2": -7.44, "asymmetry": 0.41, "isotope": "14N", "quadrupole_coupling_size_MHz": 3.68, "highest_NQR_line_MHz": 3.13}, "H1": {"Vzz_1e21_V_per_m2": 2.81, "asymmetry": 0.07, "isotope": "2H", "quadrupole_coupling_size_MHz": 0.194, "highest_NQR_line_MHz": 0.149}, "H2": {"Vzz_1e21_V_per_m2": 3.01, "asymmetry": 0.08, "isotope": "2H", "quadrupole_coupling_size_MHz": 0.208, "highest_NQR_line_MHz": 0.16}}}, "structure": {"cell": {"a": 14.051, "b": 6.81, "c": 11.488}, "sites": [["Ni", "4c", 0, 0.1926, 0.25], ["V", "16h", 0.2102, 0.1378, 0.1052], ["C", "8f", 0, 0.2062, 0.6503], ["C", "8f", 0, 0.4093, 0.651], ["O", "8g", 0.245, 0.6154, 0.25], ["O", "16h", 0.0981, 0.1928, 0.1242], ["O", "16h", 0.2208, 0.1322, 0.5693], ["N", "4c", 0, 0.4901, 0.25], ["N", "4c", 0, 0.8942, 0.25], ["H", "8f", 0, 0.1246, 0.5695], ["H", "8f", 0, 0.4957, 0.5727]], "relaxed_in": "r²SCAN+rVV10", "starting_structure": "a measured one from the Crystallography Open Database"}, "ground_state": {"method": "r²SCAN+rVV10", "program": "our DFT code", "energy_above_hull_meV_per_atom": 118, "magnetic_order": "ferromagnetic"}, "notes_on_the_results": {"notes": ["By Löwdin's projections, V's d orbitals hold 3.25 electrons, and dxy + dx²−y² − (dxz + dyz)/2 − dz² is +0.12, with z along the axis of Vzz. These counts move charge from anions to cations, so they compare only between sites with like neighbours, and to about 0.03 electron. A positive imbalance makes Vzz more positive, but uneven p orbitals, which aren't counted, often outweigh it.", "Where the asymmetry is near 1, Vzz's sign and axis say little."]}, "run_times": {"this_property": ["Our DFT code, r²SCAN+rVV10 single point with electric field gradients (50 atoms, 96 k-points, spin-polarised): 95 s on 16 vCPUs (AMD EPYC).", "Our DFT code, r²SCAN+rVV10 single point (50 atoms, 96 k-points, spin-polarised): 2.0 min on 16 vCPUs (AMD EPYC).", "Together these used 58 vCPU-minutes."]}}